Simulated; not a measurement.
{"formula": "Fe2HBr8", "space_group": "C2/m", "property": "effective masses", "method": {"name": "r²SCAN+U+rVV10 without spin–orbit coupling or phonons, as the bare bands' conductivity masses, averaged over each edge's carriers at 300 K", "program": "The DFT code and BoltzTraP2 26.3.1", "known_error": "Our tests don't cover masses that fail their checks, or that are from a gap under 0.1 eV."}, "notes": ["These masses can depend strongly on the U, and with the same U two codes differed by a quarter in one of our tests. Real carriers in such a crystal may hop as small polarons, which are left out.", "The remaining notes are on the crystal's structure and ground state.", "In our tests on five chlorides and bromides, the gap in r²SCAN with a U was up to 1.5 eV too narrow.", "r²SCAN+U+rVV10 can choose the wrong magnetic order, or give one to a crystal that really has none."], "caution": "Some of these results are doubtful; see the notes after them.", "values": {"electron_mass_mₑ": null, "hole_mass_mₑ": null}, "structure": {"cell": {"a": 12.403, "b": 7.879, "c": 6.793, "beta": 99.07}, "sites": [["Fe", "4i", 0.19, 0, 0.7973], ["H", "2a", 0, 0, 0], ["Br", "4i", 0.1307, 0, 0.1242], ["Br", "4i", 0.3766, 0, 0.8389], ["Br", "8j", 0.1202, 0.2474, 0.6429]], "relaxed_in": "r²SCAN+U+rVV10 (U = 2.5 eV on Fe)", "starting_structure": "a calculated one from the Alexandria database"}, "ground_state": {"method": "r²SCAN+U+rVV10", "program": "dft", "energy_above_hull_meV_per_atom": 122, "magnetic_order": "antiferromagnetic"}, "notes_on_the_results": {"notes": ["Carrier masses, by BoltzTraP2 on the DFT code's bands in r²SCAN+U+rVV10 without spin–orbit coupling, whose gap is 0.08 eV. They are averaged over the carriers in all of a band edge's valleys at 300 K, with one relaxation time. The figures in these notes are only a guide, and aren't given as values.", "Electrons: 0.30 mₑ along [101], 2.90 along b and 33.0 at 22° from c, with a harmonic mean of 0.80. Their density-of-states mass, with all bands and valleys, is 2.40 mₑ. At the edge's own wavevector, the next band of its spin lies 1.93 eV higher. Among the states within 0.1 eV of the edge, that vertical distance falls to about 1.77 eV.", "Holes: 2.86 mₑ at 4° from [101], 3.07 along b and 33.2 at 26° from c, with a harmonic mean of 4.25. Their density-of-states mass, with all bands and valleys, is 5.78 mₑ. At the edge's own wavevector, the next band of its spin lies 0.09 eV lower. Among the states within 0.1 eV of the edge, that vertical distance falls to about 0.02 eV.", "The magnetic cell is twice as large as the crystal's primitive cell. That folds the bands, so the next band can be the same one, brought from another wavevector.", "With a gap under 0.1 eV the masses are unsure, since a slight error in the levels could close it, or change a light mass greatly."]}, "run_times": {"this_property": ["r²SCAN+U+rVV10 single point with band energies, 7 runs (22 atoms, 144 k-points, spin-polarised): from 43 s (bands at 1 k-point) to 2.7 min (bands at 260 k-points) on 16 vCPUs (Intel Xeon), summing to 14 min.", "BoltzTraP2, band interpolation and Boltzmann transport (22 atoms, 20 bands, 738 irreducible k-points): 19 s on 4 vCPUs (Intel Xeon).", "Together these used 3.8 vCPU-hours."]}}